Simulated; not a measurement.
{"formula": "MgCd2Te3", "space_group": "Cc", "property": "dielectric response", "method": {"name": "r²SCAN perturbation theory for the field, and r²SCAN+rVV10 finite displacements for the vibrations, at 0 K", "program": "dft", "known_error": "In our tests against measurements, in r²SCAN, electronic permittivities of main-group and closed-shell compounds were typically 4% too high (65 crystals), and static ones under 20 were 4% off (85, mostly measured at room temperature)."}, "notes": ["The indices and the reflectance, at normal incidence, hold well below the gap and above the vibrations, and the polarisability is by Clausius and Mossotti's relation. A single permittivity is a mean over directions, and the single index and the reflectance follow from the mean electronic permittivity. The principal indices are listed lowest first, and the birefringence is their spread.", "Tensors have x along a and y in the plane of a and b, and a Born tensor is that of the atom at its site's listed position, with a row for each direction of the field. An element's sites are numbered in the structure's order.", "The listed frequencies are harmonic, at Γ and transverse, with each degenerate set given once. Stability away from Γ wasn't calculated.", "The static permittivity is for a cell that keeps its shape, so it leaves out any part from a piezoelectric strain.", "The values leave out spin–orbit coupling.", "The remaining notes are on the crystal's structure and ground state.", "The gap in r²SCAN+rVV10 is typically 20 to 30% too narrow, by our tests.", "With spin–orbit coupling a gap in r²SCAN+rVV10 is usually too narrow, so it needn't be nearer the real one than the gap without."], "structure": {"cell": {"a": 7.946, "b": 13.766, "c": 7.953, "beta": 109.47}, "sites": [["Mg", "4a", 0, 0.0829, 0], ["Cd", "4a", 0.0007, 0.2493, 0.5018], ["Cd", "4a", 0.0013, 0.4166, 0.0012], ["Te", "4a", 0.3715, 0.0836, 0.1244], ["Te", "4a", 0.3776, 0.2522, 0.6251], ["Te", "4a", 0.3784, 0.4189, 0.1291]], "relaxed_in": "r²SCAN+rVV10", "starting_structure": "a calculated one from the Alexandria database"}, "values": {"static_permittivity": 9.17, "electronic_permittivity": 6.44, "ionic_permittivity": 2.73, "refractive_index": 2.54, "principal_refractive_indices": [2.536, 2.537, 2.542], "birefringence": 0.006, "reflectance_below_the_gap": 0.189, "electronic_polarisability_Å3_per_formula_unit": 31.6, "static_permittivity_tensor": [[9.15, 0, -0.02], [0, 9.16, 0], [-0.02, 0, 9.21]], "electronic_permittivity_tensor": [[6.43, 0, 0], [0, 6.44, 0], [0, 0, 6.46]], "born_charges_e": [{"site": "Mg", "mean": 1.93, "tensor": [[1.93, -0.02, 0.03], [-0.02, 1.95, -0.11], [0.04, 0.13, 1.89]]}, {"site": "Cd1", "mean": 2.17, "tensor": [[2.16, 0.11, 0.04], [-0.16, 2.17, -0.11], [0.04, 0.13, 2.19]]}, {"site": "Cd2", "mean": 2.17, "tensor": [[2.17, 0.12, -0.07], [-0.15, 2.16, -0.02], [-0.07, 0.01, 2.19]]}, {"site": "Te1", "mean": -2.09, "tensor": [[-2.09, 0.02, 0.03], [0, -2.07, -0.02], [0.03, -0.01, -2.11]]}, {"site": "Te2", "mean": -2.1, "tensor": [[-2.1, 0.01, -0.03], [-0.02, -2.08, -0.03], [-0.03, 0.01, -2.13]]}, {"site": "Te3", "mean": -2.08, "tensor": [[-2.08, -0.01, 0], [-0.01, -2.12, -0.03], [-0.01, 0.01, -2.03]]}], "infrared_active_frequencies_cm-1": [29, 30, 37, 40, 43, 47, 55, 56, 60, 63, 109, 114, 114, 116, 118, 135, 136, 136, 136, 141, 143, 143, 145, 147, 149, 150, 150, 244, 246, 248, 249, 250, 259], "permittivity_that_each_adds": [0.0, 0.0, 0.01, 0.0, 0.0, 0.05, 0.05, 0.01, 0.06, 0.02, 0.02, 0.0, 0.03, 0.03, 0.0, 0.24, 0.03, 0.26, 0.1, 0.48, 0.12, 0.16, 0.05, 0.13, 0.0, 0.09, 0.02, 0.04, 0.03, 0.25, 0.21, 0.2, 0.01], "other_optical_frequencies_cm-1": [], "highest_polar_longitudinal_frequency_cm-1": 266}, "ground_state": {"method": "r²SCAN+rVV10", "program": "dft", "energy_above_hull_meV_per_atom": 2, "magnetic_order": "none"}, "notes_on_the_results": {"notes": ["Of the 2.73 that the ions add to the mean permittivity, 0.48 comes from the vibration at 141 cm⁻¹ (kinetic energy 53% Te and 47% Cd), 0.26 from that at 136 cm⁻¹ (52% Cd and 47% Te) and 0.25 from that at 248 cm⁻¹ (88% Mg and 12% Te). The lowest vibration that adds 0.1 or more is at 135 cm⁻¹ (55% Cd and 44% Te), and adds 0.24. The polar vibrations' mean frequency, weighted by what each adds and taken over inverse squares, is 137 cm⁻¹. That leaves out those under 55 cm⁻¹, which together add only 0.06.", "The lowest optical vibration's kinetic energy is 51% Te and 47% Cd, and the highest one's 93% Mg."]}, "run_times": {"this_property": ["r²SCAN+rVV10 finite-difference Γ-point phonons with their ground state (12 atoms, 36 k-points): 8.2 min on 4 vCPUs (Intel Xeon 6975P-C).", "r²SCAN DFPT permittivity and Born charges with their ground state (12 atoms, 36 k-points, 180-point k-mesh for the density and further k-points of its own for the field's response): 9 s on one H100 GPU.", "Together these used 33 vCPU-minutes and 9 s of an H100."]}}